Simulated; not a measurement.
{"formula": "Mn(N2H4)(SO4)", "space_group": "Pccn", "property": "band gap", "method": {"name": "HSE06, without phonons or spin–orbit coupling", "program": "dft"}, "notes": ["Excitations within a partly filled d shell can absorb light far below this gap.", "Coordinates of k are in the reciprocal axes of the conventional cell.", "The remaining notes are on the crystal's structure and ground state.", "r²SCAN can choose the wrong magnetic order, or give one to a crystal that really has none."], "values": {"band_gap_eV": 5.26, "gap_type": "indirect", "valence_top_at": "zone-boundary point k = (0, 0.5, 0)", "conduction_bottom_at": "Γ", "least_direct_gap_eV": 5.37, "least_direct_gap_at": "Γ"}, "structure": {"cell": {"a": 6.387, "b": 7.873, "c": 9.046}, "sites": [["Mn", "4a", 0, 0, 0], ["N", "8e", 0.2328, 0.6582, 0.0784], ["H", "8e", 0.1062, 0.6394, 0.0118], ["H", "8e", 0.1865, 0.6254, 0.1823], ["S", "4c", 0.25, 0.25, 0.2405], ["O", "8e", 0.0636, 0.2183, 0.1462], ["O", "8e", 0.2127, 0.0984, 0.8334]], "relaxed_in": "r²SCAN", "starting_structure": "a measured one from the Crystallography Open Database"}, "ground_state": {"method": "r²SCAN", "program": "dft", "energy_above_hull_meV_per_atom": 117, "band_gap_eV": 3.28, "magnetic_order": "antiferromagnetic"}, "notes_on_the_results": {"on_the_method": {"known_error": "We have no test on such salts of divalent manganese, and in our tests on ten ionic halides without moments, to which it gave 4 to 6 eV, HSE06 was 1.1 to 2.6 eV narrower than the measured band gap."}}, "run_times": {"this_property": ["HSE06 single point with band energies (48 atoms, 12 k-points, bands at 6 k-points, spin-polarised): 38 s on 16 vCPUs (AMD EPYC)."]}}